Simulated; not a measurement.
{"material": "Ni(111) on B-ended W₂B(001) (CuAl₂ structure)", "family": "metal films on ceramics with which they would react", "design": {"metal": "Ni(111)", "substrate": "W2B(001):B"}, "interface": "Ni(111) on B-ended W₂B(001) (CuAl₂ structure)", "metal_structure": "fcc", "model": "A clean film on a clean face, at 0 K. It is strained to a common cell with at least six of its atoms to a layer, and never to a smaller one or a multiple of that, even where the two lattices match, so it usually meets the face at many different sites. The work of adhesion is the work to part them, or twice the metal's surface energy if that is less. The contact angle follows from it by the Young–Dupré equation.", "method": "r²SCAN+rVV10 with PAW at 450 eV, in the DFT code. The learned potential PET-MAD searched for the face's reconstruction and the film's placing, and DFT relaxed the lowest that it found, with the ceramic's lower half held and the film's outer layers rigid. There is no dipole correction. Each material's crystal and surface energy, and an insulator's band edges, were calculated once beforehand, and aren't among this design's timed runs.", "check_against_measurements": {"summary": "This method failed its check. On 45 pairs that would react, changes in the work of adhesion were 1.3 J/m² from those of liquid drops, mostly read at second hand, where 0.45 was allowed and predicting none gives 0.94. Under half of the large changes had the right sign. The drops' works were divided by 0.78, for temperature. A real drop lies on the products of its reaction, while this film lies on the unreacted crystal. The angle was not scored, and the height and any barrier are unchecked.", "properties": {}}, "warnings": ["This face's ending names its highest atoms, or an ionic crystal's highest cation, which needn't make up its whole outer plane.", "The pair was screened for reactions by a potential with no spin, which can miss this metal's."], "work_of_adhesion_J_per_m2": 4.59, "work_to_part_J_per_m2": 4.59, "work_to_part_before_sides_relax_J_per_m2": 5.05, "work_to_part_by_PET_MAD_J_per_m2": 4.41, "given_back_as_sides_relax_J_per_m2": {"film": 0.22, "ceramic": 0.23}, "contact_angle_degrees": 31, "metal_surface_energy_J_per_m2": 2.47, "ceramic_surface_energy_mean_of_both_faces_J_per_m2": 3.58, "first_layer_above_highest_ceramic_atom_angstrom": 1.43, "first_layer_to_nearest_ceramic_atom": {"Ni–W": {"least_angstrom": 2.49, "mean_angstrom": 2.6, "film_atoms": 23, "film_atoms_near_the_least": 23, "near_means_within_angstrom": 0.35}, "Ni–B": {"least_angstrom": 1.87, "mean_angstrom": 2.13, "film_atoms": 23, "film_atoms_near_the_least": 19, "near_means_within_angstrom": 0.35}}, "in_the_top_angstrom_of_a_cell_of_the_bare_face": "2 B and 4 W", "area_angstrom2": 123.2, "film_principal_strains": [0.0618, -0.03], "angle_as_laid_between_film_shortest_in_plane_bond_and_face_shortest_repeat_degrees": 11.3, "k_mesh": [3, 3, 1], "crystals": ["W₂B is indexed in I4/mcm, with a = 5.551 Å, c = 4.748 Å, as DFT relaxed it. It started from the Crystallography Open Database's entry 1511333, which PET-MAD relaxed first."], "structure_relaxed_by_PET_MAD": {"cell_angstrom": [[11.102, 0.0, 0.0], [0.0, 11.102, 0.0], [0.0, 0.0, 26.348]], "elements": ["W", "W", "W", "W", "W", "W", "W", "W", "W", "W", "W", "W", "W", "W", "W", "W", "B", "B", "B", "B", "B", "B", "B", "B", "W", "W", "W", "W", "W", "W", "W", "W", "W", "W", "W", "W", "W", "W", "W", "W", "B", "B", "B", "B", "B", "B", "B", "B", "W", "W", "W", "W", "W", "W", "W", "W", "W", "W", "W", "W", "W", "W", "W", "W", "B", "B", "B", "B", "B", "B", "B", "B", "W", "W", "W", "W", "W", "W", "W", "W", "W", "W", "W", "W", "W", "W", "W", "W", "B", "B", "B", "B", "B", "B", "B", "B", "Ni", "Ni", "Ni", "Ni", "Ni", "Ni", "Ni", "Ni", "Ni", "Ni", "Ni", "Ni", "Ni", "Ni", "Ni", "Ni", "Ni", "Ni", "Ni", "Ni", "Ni", "Ni", "Ni", "Ni", "Ni", "Ni", "Ni", "Ni", "Ni", "Ni", "Ni", "Ni", "Ni", "Ni", "Ni", "Ni", "Ni", "Ni", "Ni", "Ni", "Ni", "Ni", "Ni", "Ni", "Ni", "Ni", "Ni", "Ni", "Ni", "Ni", "Ni", "Ni", "Ni", "Ni", "Ni", "Ni", "Ni", "Ni", "Ni", "Ni", "Ni", "Ni", "Ni", "Ni", "Ni", "Ni", "Ni", "Ni", "Ni", "Ni", "Ni", "Ni", "Ni", "Ni", "Ni", "Ni", "Ni", "Ni", "Ni", "Ni", "Ni", "Ni", "Ni", "Ni", "Ni", "Ni", "Ni", "Ni", "Ni", "Ni", "Ni", "Ni"], "positions_angstrom": [[4.522, 1.905, 5.502], [4.522, 7.456, 5.502], [10.073, 1.905, 5.502], [10.073, 7.456, 5.502], [1.036, 3.651, 5.5], [1.036, 9.202, 5.5], [6.587, 3.651, 5.5], [6.587, 9.202, 5.5], [1.902, 1.037, 5.5], [1.902, 6.588, 5.5], [7.453, 1.037, 5.5], [7.453, 6.588, 5.5], [3.643, 4.522, 5.502], [3.643, 10.073, 5.502], [9.194, 4.522, 5.502], [9.194, 10.073, 5.502], [2.777, 2.777, 6.728], [2.777, 8.328, 6.728], [8.328, 2.777, 6.728], [8.328, 8.328, 6.728], [0.0, 0.002, 6.361], [0.0, 5.552, 6.361], [5.551, 0.002, 6.361], [5.551, 5.552, 6.361], [1.798, 4.615, 7.799], [1.798, 10.165, 7.799], [7.349, 4.615, 7.799], [7.349, 10.165, 7.799], [3.756, 0.938, 7.797], [3.756, 6.488, 7.797], [9.306, 0.938, 7.797], [9.306, 6.488, 7.797], [4.614, 3.754, 7.798], [4.614, 9.304, 7.798], [10.165, 3.754, 7.798], [10.165, 9.304, 7.798], [0.937, 1.797, 7.798], [0.937, 7.348, 7.798], [6.488, 1.797, 7.798], [6.488, 7.348, 7.798], [0.0, 0.0, 9.002], [0.0, 5.551, 9.002], [5.551, 0.0, 9.002], [5.551, 5.551, 9.002], [2.775, 2.775, 9.002], [2.775, 8.326, 9.002], [8.326, 2.775, 9.002], [8.326, 8.326, 9.002], [4.613, 1.842, 10.2], [4.6, 7.389, 10.233], [10.163, 1.822, 10.156], [10.137, 7.405, 10.223], [0.932, 3.726, 10.151], [0.957, 9.247, 10.218], [6.486, 3.71, 10.2], [6.501, 9.265, 10.232], [1.862, 0.937, 10.16], [1.833, 6.524, 10.21], [7.393, 0.924, 10.207], [7.369, 6.505, 10.224], [3.711, 4.632, 10.209], [3.733, 10.154, 10.222], [9.238, 4.619, 10.163], [9.269, 10.133, 10.216], [2.753, 2.812, 11.344], [2.789, 8.322, 11.496], [8.348, 2.736, 11.35], [8.312, 8.328, 11.508], [0.021, -0.041, 11.376], [-0.023, 5.593, 11.372], [5.559, 0.044, 11.463], [5.544, 5.508, 11.468], [1.81, 4.687, 12.49], [1.9, 10.231, 12.52], [7.406, 4.508, 12.598], [7.388, 10.153, 12.663], [3.696, 1.05, 12.601], [3.711, 6.502, 12.658], [9.291, 0.865, 12.51], [9.21, 6.426, 12.537], [4.548, 3.685, 12.594], [4.655, 9.314, 12.603], [10.192, 3.672, 12.429], [10.175, 9.264, 12.673], [0.913, 1.876, 12.438], [0.925, 7.393, 12.67], [6.553, 1.867, 12.596], [6.45, 7.335, 12.614], [0.108, 0.07, 13.298], [-0.094, 5.463, 13.298], [5.525, 0.096, 13.441], [5.57, 5.449, 13.443], [2.591, 2.879, 13.413], [2.799, 8.431, 13.444], [8.503, 2.691, 13.411], [8.298, 8.221, 13.461], [9.144, 7.045, 14.972], [11.068, 8.325, 14.922], [10.535, 10.764, 14.986], [10.069, 13.216, 14.672], [9.522, 4.632, 14.669], [13.539, 7.163, 14.899], [13.008, 9.58, 14.943], [12.66, 11.993, 14.68], [12.083, 14.562, 14.655], [11.606, 5.944, 14.991], [15.39, 8.65, 14.959], [14.954, 10.985, 14.799], [14.604, 13.484, 14.971], [14.16, 4.792, 14.721], [17.876, 7.981, 14.979], [17.292, 10.208, 14.968], [16.773, 12.631, 14.917], [16.476, 15.108, 14.932], [15.961, 6.415, 14.979], [8.647, 9.471, 14.917], [8.002, 11.834, 14.729], [18.649, 14.243, 14.967], [18.306, 5.636, 14.814], [8.635, 5.483, 16.831], [10.559, 6.913, 16.913], [10.069, 9.347, 16.91], [9.531, 11.795, 16.846], [9.12, 14.18, 16.819], [13.017, 5.878, 16.888], [12.497, 8.306, 16.904], [12.021, 10.758, 16.87], [11.517, 13.152, 16.738], [11.044, 4.46, 16.804], [14.889, 7.379, 16.937], [14.412, 9.798, 16.899], [13.934, 12.193, 16.849], [13.438, 14.606, 16.824], [17.337, 6.473, 16.916], [16.801, 8.864, 16.925], [16.314, 11.281, 16.908], [15.892, 13.704, 16.926], [15.378, 4.983, 16.885], [8.145, 7.933, 16.942], [18.734, 10.346, 16.893], [18.26, 12.745, 16.875], [17.804, 15.193, 16.938], [8.119, 4.09, 18.846], [10.049, 5.538, 18.846], [9.567, 7.951, 18.846], [9.084, 10.364, 18.846], [8.601, 12.778, 18.846], [12.463, 4.572, 18.846], [11.98, 6.986, 18.846], [11.497, 9.399, 18.846], [11.015, 11.813, 18.846], [10.532, 14.226, 18.846], [14.393, 6.02, 18.846], [13.911, 8.434, 18.846], [13.428, 10.847, 18.846], [12.945, 13.261, 18.846], [16.807, 5.055, 18.846], [16.324, 7.468, 18.846], [15.842, 9.882, 18.846], [15.359, 12.295, 18.846], [14.876, 14.709, 18.846], [18.738, 6.503, 18.846], [18.255, 8.916, 18.846], [17.772, 11.33, 18.846], [17.29, 13.743, 18.846], [9.084, 6.664, 20.848], [11.015, 8.112, 20.848], [10.532, 10.525, 20.848], [10.049, 12.939, 20.848], [9.567, 4.25, 20.848], [13.428, 7.147, 20.848], [12.945, 9.56, 20.848], [12.463, 11.973, 20.848], [11.98, 14.387, 20.848], [11.497, 5.699, 20.848], [15.359, 8.595, 20.848], [14.876, 11.008, 20.848], [14.394, 13.422, 20.848], [13.911, 4.733, 20.848], [17.772, 7.629, 20.848], [17.29, 10.043, 20.848], [16.807, 12.456, 20.848], [16.324, 14.87, 20.848], [15.842, 6.181, 20.848], [8.601, 9.077, 20.848], [8.119, 11.491, 20.848], [18.738, 13.904, 20.848], [18.255, 5.216, 20.848]]}, "structure_relaxed_by_DFT": {"cell_angstrom": [[11.102, 0.0, 0.0], [0.0, 11.102, 0.0], [0.0, 0.0, 26.348]], "elements": ["W", "W", "W", "W", "W", "W", "W", "W", "W", "W", "W", "W", "W", "W", "W", "W", "B", "B", "B", "B", "B", "B", "B", "B", "W", "W", "W", "W", "W", "W", "W", "W", "W", "W", "W", "W", "W", "W", "W", "W", "B", "B", "B", "B", "B", "B", "B", "B", "W", "W", "W", "W", "W", "W", "W", "W", "W", "W", "W", "W", "W", "W", "W", "W", "B", "B", "B", "B", "B", "B", "B", "B", "W", "W", "W", "W", "W", "W", "W", "W", "W", "W", "W", "W", "W", "W", "W", "W", "B", "B", "B", "B", "B", "B", "B", "B", "Ni", "Ni", "Ni", "Ni", "Ni", "Ni", "Ni", "Ni", "Ni", "Ni", "Ni", "Ni", "Ni", "Ni", "Ni", "Ni", "Ni", "Ni", "Ni", "Ni", "Ni", "Ni", "Ni", "Ni", "Ni", "Ni", "Ni", "Ni", "Ni", "Ni", "Ni", "Ni", "Ni", "Ni", "Ni", "Ni", "Ni", "Ni", "Ni", "Ni", "Ni", "Ni", "Ni", "Ni", "Ni", "Ni", "Ni", "Ni", "Ni", "Ni", "Ni", "Ni", "Ni", "Ni", "Ni", "Ni", "Ni", "Ni", "Ni", "Ni", "Ni", "Ni", "Ni", "Ni", "Ni", "Ni", "Ni", "Ni", "Ni", "Ni", "Ni", "Ni", "Ni", "Ni", "Ni", "Ni", "Ni", "Ni", "Ni", "Ni", "Ni", "Ni", "Ni", "Ni", "Ni", "Ni", "Ni", "Ni", "Ni", "Ni", "Ni", "Ni"], "positions_angstrom": [[4.522, 1.905, 5.502], [4.522, 7.456, 5.502], [10.073, 1.905, 5.502], [10.073, 7.456, 5.502], [1.036, 3.651, 5.5], [1.036, 9.202, 5.5], [6.587, 3.651, 5.5], [6.587, 9.202, 5.5], [1.902, 1.037, 5.5], [1.902, 6.588, 5.5], [7.453, 1.037, 5.5], [7.453, 6.588, 5.5], [3.643, 4.522, 5.502], [3.643, 10.073, 5.502], [9.194, 4.522, 5.502], [9.194, 10.073, 5.502], [2.777, 2.777, 6.728], [2.777, 8.328, 6.728], [8.328, 2.777, 6.728], [8.328, 8.328, 6.728], [0.0, 0.002, 6.361], [0.0, 5.552, 6.361], [5.551, 0.002, 6.361], [5.551, 5.552, 6.361], [1.798, 4.615, 7.799], [1.798, 10.165, 7.799], [7.349, 4.615, 7.799], [7.349, 10.165, 7.799], [3.756, 0.938, 7.797], [3.756, 6.488, 7.797], [9.306, 0.938, 7.797], [9.306, 6.488, 7.797], [4.614, 3.754, 7.798], [4.614, 9.304, 7.798], [10.165, 3.754, 7.798], [10.165, 9.304, 7.798], [0.937, 1.797, 7.798], [0.937, 7.348, 7.798], [6.488, 1.797, 7.798], [6.488, 7.348, 7.798], [0.0, 0.0, 9.002], [0.0, 5.551, 9.002], [5.551, 0.0, 9.002], [5.551, 5.551, 9.002], [2.775, 2.775, 9.002], [2.775, 8.326, 9.002], [8.326, 2.775, 9.002], [8.326, 8.326, 9.002], [4.609, 1.828, 10.199], [4.587, 7.378, 10.22], [10.161, 1.812, 10.147], [10.142, 7.392, 10.198], [0.936, 3.733, 10.145], [0.956, 9.254, 10.195], [6.492, 3.718, 10.198], [6.513, 9.272, 10.221], [1.85, 0.941, 10.154], [1.821, 6.531, 10.205], [7.379, 0.919, 10.2], [7.365, 6.505, 10.21], [3.72, 4.63, 10.197], [3.734, 10.146, 10.208], [9.247, 4.608, 10.153], [9.278, 10.119, 10.205], [2.756, 2.813, 11.345], [2.778, 8.319, 11.488], [8.342, 2.731, 11.347], [8.321, 8.323, 11.493], [0.026, -0.037, 11.364], [-0.031, 5.583, 11.36], [5.552, 0.034, 11.459], [5.548, 5.511, 11.455], [1.811, 4.683, 12.471], [1.889, 10.221, 12.52], [7.406, 4.507, 12.585], [7.371, 10.127, 12.647], [3.693, 1.045, 12.587], [3.731, 6.515, 12.648], [9.287, 0.863, 12.482], [9.219, 6.425, 12.534], [4.554, 3.696, 12.578], [4.638, 9.302, 12.577], [10.187, 3.66, 12.428], [10.166, 9.265, 12.648], [0.918, 1.875, 12.439], [0.929, 7.377, 12.653], [6.547, 1.848, 12.58], [6.462, 7.338, 12.578], [0.085, 0.073, 13.268], [-0.081, 5.45, 13.272], [5.506, 0.083, 13.416], [5.59, 5.454, 13.429], [2.599, 2.892, 13.408], [2.8, 8.418, 13.442], [8.498, 2.675, 13.405], [8.294, 8.222, 13.449], [9.126, 7.028, 14.969], [11.058, 8.324, 14.902], [10.555, 10.752, 14.984], [10.082, 13.197, 14.689], [9.504, 4.601, 14.689], [13.535, 7.134, 14.901], [13.023, 9.565, 14.942], [12.662, 11.994, 14.696], [12.063, 14.56, 14.679], [11.564, 5.945, 14.995], [15.394, 8.64, 14.956], [14.959, 10.989, 14.824], [14.604, 13.469, 14.975], [14.137, 4.769, 14.733], [17.871, 7.958, 14.972], [17.295, 10.203, 14.965], [16.778, 12.613, 14.918], [16.46, 15.092, 14.932], [15.958, 6.387, 14.985], [8.648, 9.469, 14.92], [8.021, 11.82, 14.74], [18.628, 14.202, 14.967], [18.299, 5.591, 14.853], [8.64, 5.501, 16.856], [10.558, 6.925, 16.926], [10.082, 9.344, 16.92], [9.536, 11.789, 16.854], [9.119, 14.178, 16.828], [13.014, 5.877, 16.894], [12.495, 8.303, 16.908], [12.034, 10.756, 16.881], [11.528, 13.155, 16.759], [11.041, 4.467, 16.826], [14.886, 7.376, 16.943], [14.414, 9.786, 16.91], [13.946, 12.19, 16.867], [13.447, 14.609, 16.838], [17.336, 6.484, 16.932], [16.799, 8.862, 16.935], [16.316, 11.269, 16.922], [15.902, 13.703, 16.936], [15.385, 4.988, 16.896], [8.147, 7.94, 16.952], [18.734, 10.342, 16.901], [18.256, 12.736, 16.89], [17.815, 15.194, 16.944], [8.129, 4.108, 18.864], [10.06, 5.556, 18.864], [9.577, 7.97, 18.864], [9.094, 10.383, 18.864], [8.612, 12.796, 18.864], [12.473, 4.591, 18.864], [11.99, 7.004, 18.864], [11.508, 9.418, 18.864], [11.025, 11.831, 18.864], [10.542, 14.244, 18.864], [14.404, 6.039, 18.864], [13.921, 8.452, 18.864], [13.438, 10.866, 18.864], [12.956, 13.279, 18.864], [16.817, 5.074, 18.864], [16.335, 7.487, 18.864], [15.852, 9.9, 18.864], [15.369, 12.314, 18.864], [14.886, 14.727, 18.864], [18.748, 6.522, 18.864], [18.265, 8.935, 18.864], [17.783, 11.348, 18.864], [17.3, 13.762, 18.864], [9.094, 6.682, 20.865], [11.025, 8.13, 20.865], [10.542, 10.544, 20.865], [10.06, 12.957, 20.865], [9.577, 4.269, 20.865], [13.438, 7.165, 20.865], [12.956, 9.578, 20.865], [12.473, 11.992, 20.865], [11.99, 14.405, 20.865], [11.508, 5.717, 20.865], [15.369, 8.613, 20.865], [14.887, 11.027, 20.865], [14.404, 13.44, 20.865], [13.921, 4.752, 20.865], [17.783, 7.648, 20.865], [17.3, 10.061, 20.865], [16.817, 12.475, 20.865], [16.335, 14.888, 20.865], [15.852, 6.2, 20.865], [8.612, 9.096, 20.865], [8.129, 11.509, 20.865], [18.748, 13.923, 20.865], [18.265, 5.234, 20.865]]}, "notes_on_the_results": {"warnings": ["By PET-MAD's energies of known phases, these two would react, by 0.16 eV an atom. This is their contact before any new phase has grown."]}, "run_times": ["search of a film's placings with PET-MAD (188 atoms): 147 s on 16 vCPUs (Intel Xeon).", "r²SCAN+rVV10 relaxation of a slab (188 atoms): 1,107 s on 60 vCPUs (Intel Xeon).", "r²SCAN+rVV10 relaxation of a slab, 4 runs (92 to 96 atoms): 55 to 4,824 s each on 16 vCPUs (AMD EPYC, Intel Xeon)."]}